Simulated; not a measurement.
{"material": "amorphous SiO₂/largely crystalline HfO₂ with an oxide layer of 75% Lu and 25% Al", "family": "dipole layers between amorphous silica and largely crystalline hafnia", "design": {"dopant": "Al", "codopant": "Lu", "share": 75}, "added_cations_1e14_per_cm2": {"Al": 1.81, "Lu": 5.44}, "method": "Learned potentials made this structure. NEP89 quenched the two films, and PET-MAD relaxed them, and then, with every mass set to 25 u, melted the middle of the stack at 5000 K, held it at 3200 K for 4.5 ps, cooled it to 1400 K in 9 ps and then to 100 K, and relaxed it. r²SCAN at 500 eV (PAW, Γ point, dipole correction) then relaxed it for up to 12 steps, towards 0.12 eV/Å. Atoms tagged 0 stayed where the potentials put them, and those tagged 2 moved as one body. The undoped stacks' and crystalline oxides' values were calculated beforehand in the DFT code, with the same PAW files. A threshold shift is the vacuum step of a blank, which is the same stack with a layer of HfO₂, less this stack's.", "check_against_measurements": "This method missed its check: for six elements, differences between mean shifts were 0.32 V off, where 0.25 was allowed and predicting no change gives 0.44. That supports a large change's direction, and not its size. The other quantities are unchecked. Measured with Al alone, in other stacks: +40 mV for each 10¹⁴/cm² (Suarez-Segovia et al., IEEE Electron Device Letters), and +0.12 V for 0.56 nm of its oxide (Zheng et al., IEEE Transactions on Electron Devices, 2022). No measured shift was compared for Lu.", "limits": "There is no silicon channel, gate metal or fixed charge, and the layer was put at the interface by hand. The potentials have no explicit long-range electrostatics. PET-MAD's energies favour large dipoles more than r²SCAN's do, so it probably exaggerates differences between layers. The slab's free faces can set its gap. The melt's height is fixed by an assumed volume for each oxide, which the added thickness mostly repeats.", "note": "This is one small glass. Its step scatters from glass to glass by 0.6 to 1.2 V, depending on the layer, so only the mean of many is a prediction. A state's shares are as the DFT code divides it among the atoms, and another division would give other shares.", "zero_of_the_shifts": "The blank only adds HfO₂ to HfO₂, which should shift nothing, yet its vacuum step lies 0.26 ± 0.05 V from that of the stack with no layer, for an unknown cause. So the zero of these shifts is unsure by about that much, and those from the blank were mostly more negative than the measured ones. This layer's mean shift is negative from the blank and positive from the stack with no layer, so the calculation doesn't show which way it moves a threshold.", "threshold_shift_of_all_cells_V": {"mean": -0.116, "standard_error": 0.075, "cells": 128, "mean_from_the_stack_with_no_layer": 0.149}, "r2SCAN": {"vacuum_step_hafnia_less_silica_eV": -1.165, "slab_gap_eV": 4.407, "highest_filled_state_shares": {"O": 0.91, "Si": 0.02, "Hf": 0.0, "Lu": 0.06, "Al": 0.0}, "lowest_empty_state_shares": {"O": 0.4, "Si": 0.0, "Hf": 0.6, "Lu": 0.0, "Al": 0.0}, "threshold_shift_V": -0.36, "largest_force_left_eV_per_angstrom": 0.104, "dopants": {"Al": {"effective_coordination_number": 3.94, "oxygen_bond_angstrom": 1.755, "share_of_its_oxygens_on_Si": 0.62, "share_of_its_oxygens_on_Hf": 0.38}, "Lu": {"effective_coordination_number": 5.25, "oxygen_bond_angstrom": 2.202, "share_of_its_oxygens_on_Si": 0.71, "share_of_its_oxygens_on_Hf": 0.39}}, "Si_O_Si_bridges": 35, "oxygens_on_one_Si": 26, "O_O_bonds": 0}, "structure_from_the_learned_potentials": {"cell_angstrom": [10.5, 10.5, 29.0], "elements": "O Si Si O O O Si O O O O Si O Si Si O Si Si O O O Si Si O O O O O O O O O Si O O O Si Si O O O Si O O O O Si O Si O Si O O O O Si O O Si Si O O Si Si O O Si O Si O O O Hf O O Hf O O Hf O O O Hf Hf Hf O O Hf O O Hf O O Hf O O O Hf O O O O O O Hf Hf O O O O O O O O O O O Hf Hf O O O O O O Hf Hf O O Hf O O Hf Hf Hf O O O O Hf O Hf Hf Hf O O O O Lu O Al Lu Lu O Al O O O O O Lu Lu O Lu", "tags": "11011110011110101111101110110111100101000000001100000110011111001001000012212211222112212211122211111112211121121222122111212212221122222111122111111111111111111111", "positions_angstrom": [[1.354, 2.484, 9.834], [1.902, 8.228, 9.508], [0.545, 3.571, 8.929], [1.445, 0.345, 11.575], [10.123, 4.32, 10.056], [0.416, 7.165, 13.015], [3.288, 0.84, 14.174], [4.433, 6.752, 5.342], [5.133, 9.379, 5.838], [9.986, 2.628, 14.97], [4.836, 5.413, 9.572], [8.754, 5.055, 10.523], [8.378, 9.436, 10.778], [8.955, 9.348, 6.979], [5.224, 6.518, 12.824], [5.259, 4.156, 5.398], [2.27, 4.559, 16.453], [0.385, 8.506, 17.654], [2.276, 5.198, 15.008], [4.937, 1.757, 10.297], [0.478, 2.538, 12.449], [8.358, 6.497, 8.232], [0.33, 1.74, 13.887], [3.965, 1.782, 13.042], [5.626, 6.571, 17.972], [4.256, 7.725, 7.78], [8.78, 6.505, 9.781], [8.576, 7.702, 13.183], [6.817, 6.023, 8.156], [5.184, 4.953, 12.593], [8.822, 1.1, 17.928], [7.796, 8.157, 15.779], [5.849, 0.654, 9.523], [9.848, 2.943, 7.955], [9.446, 10.3, 8.193], [9.753, 0.503, 13.674], [4.066, 5.213, 5.776], [0.664, 1.662, 11.085], [5.896, 3.523, 7.808], [5.955, 1.586, 5.883], [10.474, 4.151, 5.666], [6.244, 3.152, 6.263], [1.408, 8.662, 8.016], [2.59, 8.597, 5.775], [10.284, 9.016, 6.053], [8.441, 7.936, 7.553], [7.378, 8.048, 14.244], [9.763, 1.05, 10.541], [6.064, 0.06, 6.497], [7.864, 3.404, 6.076], [1.165, 8.214, 6.483], [2.559, 4.74, 5.329], [1.379, 4.453, 7.832], [7.427, 1.027, 9.418], [6.7, 9.301, 13.394], [1.242, 4.994, 6.28], [0.971, 6.608, 6.312], [2.524, 6.68, 9.38], [9.536, 6.333, 13.227], [8.76, 0.152, 9.658], [3.829, 7.217, 13.338], [7.295, 4.323, 10.068], [9.262, 3.897, 6.74], [3.867, 6.323, 8.569], [3.074, 9.183, 10.002], [5.434, 0.229, 7.996], [4.122, 8.143, 6.181], [0.619, 8.29, 10.466], [6.134, 4.733, 8.87], [9.126, 5.378, 7.382], [7.634, 10.082, 6.34], [3.843, 5.244, 7.375], [3.797, 2.566, 18.446], [5.592, 7.711, 21.855], [5.591, 10.434, 21.661], [2.144, 10.248, 19.413], [9.092, 7.71, 21.853], [7.344, 5.225, 23.616], [9.295, 4.466, 16.269], [7.793, 3.111, 16.212], [9.094, 10.434, 21.662], [0.341, 2.784, 23.666], [9.092, 3.932, 23.243], [7.395, 2.581, 18.336], [8.077, 1.674, 14.676], [3.841, 5.225, 23.616], [9.09, 2.46, 21.853], [3.826, 7.598, 17.947], [3.841, 8.033, 23.668], [7.341, 2.783, 23.671], [9.065, 10.285, 19.337], [7.35, 3.954, 19.842], [8.476, 5.896, 17.527], [9.093, 9.181, 23.245], [0.342, 8.033, 23.668], [0.343, 10.476, 23.618], [9.404, 8.304, 18.433], [8.942, 5.254, 19.512], [2.684, 5.702, 17.636], [5.999, 7.352, 11.653], [7.37, 6.501, 19.945], [0.323, 5.969, 19.941], [9.308, 3.581, 18.341], [0.341, 5.226, 23.616], [2.092, 3.931, 23.243], [7.355, 7.692, 17.704], [3.21, 3.282, 16.661], [3.956, 3.98, 19.891], [7.342, 10.474, 23.618], [3.821, 6.481, 19.928], [7.197, 9.215, 19.104], [9.094, 5.185, 21.659], [3.994, 9.17, 19.269], [2.093, 10.434, 21.661], [5.592, 5.185, 21.66], [5.592, 2.46, 21.856], [7.325, 1.144, 19.996], [5.592, 3.932, 23.243], [7.341, 6.596, 22.142], [9.417, 5.581, 14.63], [4.21, 0.437, 15.452], [5.625, 3.626, 18.08], [2.092, 2.459, 21.853], [0.373, 10.137, 17.953], [3.842, 2.784, 23.669], [3.842, 1.345, 22.144], [5.619, 5.112, 19.499], [7.342, 8.033, 23.67], [2.091, 5.185, 21.66], [2.092, 9.181, 23.244], [1.765, 3.283, 19.052], [0.502, 7.83, 16.229], [0.341, 6.595, 22.142], [5.593, 9.181, 23.245], [0.34, 1.345, 22.143], [2.091, 7.711, 21.852], [3.842, 10.475, 23.619], [2.469, 1.006, 17.966], [3.871, 1.101, 20.066], [2.183, 5.122, 19.592], [1.756, 8.266, 18.6], [7.341, 1.345, 22.144], [3.841, 6.596, 22.142], [5.593, 10.344, 19.615], [5.484, 8.956, 16.991], [1.767, 1.316, 14.533], [3.268, 7.949, 16.056], [0.334, 0.906, 19.997], [1.849, 7.118, 14.667], [5.531, 1.129, 18.006], [5.567, 0.175, 16.537], [0.468, 2.029, 17.934], [5.476, 2.984, 12.139], [3.261, 9.862, 13.421], [6.776, 8.912, 11.576], [0.711, 4.116, 16.774], [8.92, 5.331, 12.099], [7.093, 2.323, 13.188], [7.003, 0.453, 15.675], [5.706, 9.942, 10.641], [4.616, 8.7, 14.687], [3.594, 0.065, 11.353], [6.155, 6.94, 14.226], [10.294, 9.196, 12.042]]}, "structure_after_r2SCAN": {"cell_angstrom": [10.5, 10.5, 29.0], "elements": "O Si Si O O O Si O O O O Si O Si Si O Si Si O O O Si Si O O O O O O O O O Si O O O Si Si O O O Si O O O O Si O Si O Si O O O O Si O O Si Si O O Si Si O O Si O Si O O O Hf O O Hf O O Hf O O O Hf Hf Hf O O Hf O O Hf O O Hf O O O Hf O O O O O O Hf Hf O O O O O O O O O O O Hf Hf O O O O O O Hf Hf O O Hf O O Hf Hf Hf O O O O Hf O Hf Hf Hf O O O O Lu O Al Lu Lu O Al O O O O O Lu Lu O Lu", "tags": "11011110011110101111101110110111100101000000001100000110011111001001000012212211222112212211122211111112211121121222122111212212221122222111122111111111111111111111", "positions_angstrom": [[1.432, 2.51, 9.779], [1.921, 8.206, 9.484], [0.545, 3.571, 8.929], [1.497, 0.341, 11.452], [10.127, 4.29, 10.06], [0.622, 7.103, 12.774], [3.504, 0.864, 14.039], [4.433, 6.752, 5.342], [5.133, 9.379, 5.838], [10.27, 2.588, 14.914], [4.838, 5.416, 9.57], [8.756, 5.032, 10.5], [8.48, 9.515, 10.73], [8.955, 9.348, 6.979], [5.472, 6.518, 12.634], [5.259, 4.156, 5.398], [2.658, 4.546, 16.115], [0.74, 8.51, 17.309], [2.664, 5.162, 14.658], [4.979, 1.777, 10.207], [0.689, 2.568, 12.394], [8.358, 6.497, 8.232], [0.582, 1.725, 13.8], [4.096, 1.815, 12.884], [5.985, 6.554, 17.659], [4.256, 7.725, 7.78], [8.795, 6.485, 9.772], [8.808, 7.715, 13.026], [6.817, 6.023, 8.156], [5.413, 4.953, 12.472], [9.179, 1.095, 17.565], [8.107, 8.14, 15.573], [5.914, 0.678, 9.482], [9.848, 2.943, 7.955], [9.446, 10.3, 8.193], [9.992, 0.514, 13.555], [4.066, 5.213, 5.776], [0.742, 1.688, 11.02], [5.896, 3.523, 7.808], [5.955, 1.586, 5.883], [10.474, 4.151, 5.666], [6.244, 3.152, 6.263], [1.408, 8.662, 8.016], [2.59, 8.597, 5.775], [10.284, 9.016, 6.053], [8.441, 7.936, 7.553], [7.599, 8.039, 14.076], [9.794, 1.194, 10.487], [6.064, 0.06, 6.497], [7.864, 3.404, 6.076], [1.165, 8.214, 6.483], [2.559, 4.74, 5.329], [1.379, 4.453, 7.832], [7.474, 1.088, 9.371], [6.88, 9.281, 13.246], [1.242, 4.994, 6.28], [0.971, 6.608, 6.312], [2.511, 6.652, 9.364], [9.74, 6.324, 13.062], [8.819, 0.234, 9.637], [4.083, 7.273, 13.055], [7.291, 4.298, 10.062], [9.262, 3.897, 6.74], [3.867, 6.323, 8.569], [3.127, 9.119, 9.975], [5.434, 0.229, 7.996], [4.122, 8.143, 6.181], [0.62, 8.307, 10.394], [6.134, 4.733, 8.87], [9.126, 5.378, 7.382], [7.634, 10.082, 6.34], [3.843, 5.244, 7.375], [4.154, 2.559, 18.117], [5.971, 7.709, 21.508], [5.969, 10.432, 21.315], [2.505, 10.239, 19.075], [9.47, 7.708, 21.507], [7.722, 5.222, 23.27], [9.647, 4.426, 16.038], [8.048, 3.153, 15.956], [9.473, 10.432, 21.315], [0.72, 2.782, 23.32], [9.47, 3.929, 22.896], [7.736, 2.566, 18.031], [8.324, 1.707, 14.482], [4.219, 5.223, 23.27], [9.468, 2.458, 21.507], [4.181, 7.589, 17.635], [4.219, 8.031, 23.322], [7.72, 2.781, 23.325], [9.442, 10.298, 18.983], [7.706, 3.95, 19.517], [8.864, 5.884, 17.263], [9.472, 9.178, 22.898], [0.721, 8.03, 23.321], [0.721, 10.473, 23.272], [9.788, 8.311, 18.137], [9.324, 5.218, 19.198], [3.101, 5.657, 17.307], [6.278, 7.311, 11.46], [7.754, 6.504, 19.604], [0.7, 5.951, 19.597], [9.688, 3.543, 18.044], [0.719, 5.223, 23.27], [2.471, 3.928, 22.896], [7.72, 7.639, 17.486], [3.565, 3.238, 16.307], [4.31, 3.965, 19.575], [7.72, 10.471, 23.272], [4.177, 6.465, 19.59], [7.557, 9.222, 18.78], [9.472, 5.182, 21.312], [4.35, 9.155, 18.976], [2.471, 10.431, 21.315], [5.971, 5.183, 21.314], [5.971, 2.458, 21.509], [7.702, 1.136, 19.663], [5.971, 3.929, 22.897], [7.72, 6.594, 21.796], [9.723, 5.594, 14.468], [4.527, 0.458, 15.222], [5.97, 3.623, 17.762], [2.471, 2.457, 21.507], [0.736, 10.141, 17.586], [4.22, 2.782, 23.322], [4.22, 1.342, 21.798], [5.969, 5.096, 19.167], [7.721, 8.03, 23.324], [2.469, 5.182, 21.313], [2.471, 9.178, 22.897], [2.146, 3.254, 18.686], [0.817, 7.859, 15.872], [0.719, 6.593, 21.795], [5.971, 9.179, 22.898], [0.719, 1.342, 21.797], [2.47, 7.709, 21.505], [4.22, 10.472, 23.273], [2.859, 0.966, 17.617], [4.235, 1.099, 19.726], [2.547, 5.091, 19.248], [2.11, 8.264, 18.253], [7.719, 1.343, 21.798], [4.22, 6.594, 21.796], [5.946, 10.326, 19.29], [5.748, 8.953, 16.686], [1.996, 1.307, 14.48], [3.543, 7.883, 15.775], [0.708, 0.892, 19.644], [2.168, 7.075, 14.32], [5.906, 1.134, 17.708], [5.895, 0.164, 16.268], [0.856, 1.997, 17.511], [5.655, 2.99, 12.0], [3.4, 9.892, 13.28], [6.907, 8.926, 11.444], [1.094, 4.168, 16.467], [8.959, 5.301, 12.067], [7.315, 2.296, 12.977], [7.333, 0.41, 15.422], [5.786, 9.955, 10.579], [4.851, 8.746, 14.46], [3.647, 0.098, 11.22], [6.382, 6.932, 14.047], [10.392, 9.193, 12.014]]}, "run_times": ["melt and quench of 2 cells with the learned potential PET-MAD, 64 runs (164 atoms): 2,341 to 5,345 s each on 4 vCPUs (AMD EPYC, Intel Xeon).", "r²SCAN relaxation, 128 runs (164 atoms): 129 to 1,800 s each on 16 vCPUs (AMD EPYC, Intel Xeon).", "HSE06 single point, 4 runs (164 atoms): 453 to 1,175 s each on 16 vCPUs (AMD EPYC, Intel Xeon)."]}